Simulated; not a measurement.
{"formula": "Cu3TaNbO8", "space_group": "P1", "property": "relaxed structure and formation energy", "method": {"name": "r²SCAN", "program": "dft", "known_error": "On oxides and halides in our tests, it missed measured formation enthalpies by 0.07 eV per atom and volumes by 1% on average. Its competing phases and elements may have used any of our builds. Put on one zero, their energies agreed within 0.13 meV per atom in nine of ten, but about one magnetic run in fifty ended in another state."}, "notes": ["A learned potential took the relaxation's first steps, and DFT finished it. No distortion of lower symmetry was looked for, except any that an order of spins or orbitals brings, so the crystal may be unstable against one.", "The values with spin–orbit coupling rest on a further run, with no atom moved and the spins started along c. All the others leave it out.", "The hull is built from a list of measured and predicted phases of these elements, in the same method. Most of those were relaxed by a learned potential and then loosely by DFT, which in a few left the potential's cell as it was.", "In our tests the cohesive energies of 22 transition metals missed by 0.4 eV per atom on average, and a compound carries its elements' errors in proportion.", "A label such as Cu1 counts that element's sites, in the structure's order.", "The formation energy is relative to fcc Cu, bcc Ta, bcc Nb and O₂ molecules.", "Our list of phases has no other structure of this formula, so none was compared.", "The relaxed crystal is itself among the listed phases, one from the Materials Project.", "Its gap is called direct or indirect in the zone of the magnetic cell, which is twice as large as the crystal's primitive cell and folds its bands.", "r²SCAN can choose the wrong magnetic order, or give one to a crystal that really has none."], "caution": "Some of these results are doubtful; see the notes after them.", "structure": {"cell": {"a": 5.191, "b": 5.453, "c": 6.028, "alpha": 73.53, "beta": 82.71, "gamma": 66.31}, "sites": [["Cu", "1a", 0, 0, 0], ["Cu", "1a", 0.0777, 0.8587, 0.5204], ["Cu", "1a", 0.5384, 0.9296, 0.7612], ["Ta", "1a", 0.3161, 0.3922, 0.1093], ["Nb", "1a", 0.7601, 0.4669, 0.415], ["O", "1a", 0.1759, 0.1898, 0.3913], ["O", "1a", 0.2743, 0.1857, 0.928], ["O", "1a", 0.3005, 0.7264, 0.8616], ["O", "1a", 0.3675, 0.6135, 0.3585], ["O", "1a", 0.7095, 0.2406, 0.1615], ["O", "1a", 0.7781, 0.1307, 0.6601], ["O", "1a", 0.8032, 0.6736, 0.5934], ["O", "1a", 0.9031, 0.6653, 0.1315]], "relaxed_in": "r²SCAN", "before_relaxation": {"source": "a calculated one from the Materials Project", "space_group": "P1", "cell": {"a": 5.253, "b": 5.498, "c": 6.127, "alpha": 73.47, "beta": 82.47, "gamma": 66.37}, "sites": [["Cu", "1a", 0, 0, 0], ["Cu", "1a", 0.0787, 0.8559, 0.5209], ["Cu", "1a", 0.5386, 0.9282, 0.7618], ["Ta", "1a", 0.3169, 0.3901, 0.1118], ["Nb", "1a", 0.7588, 0.467, 0.4126], ["O", "1a", 0.1764, 0.1892, 0.3924], ["O", "1a", 0.2779, 0.1823, 0.9313], ["O", "1a", 0.3011, 0.7251, 0.8631], ["O", "1a", 0.3663, 0.6132, 0.3558], ["O", "1a", 0.708, 0.2382, 0.1622], ["O", "1a", 0.7798, 0.1273, 0.6603], ["O", "1a", 0.8005, 0.6751, 0.5913], ["O", "1a", 0.9051, 0.6622, 0.1284]]}}, "values": {"formation_energy_eV_per_atom": -1.932, "energy_above_hull_meV_per_atom": 35, "cohesive_energy_eV_per_atom": 5.69, "band_gap_eV": 1.1, "gap_is_direct": false, "least_direct_gap_eV": 1.16, "density_g_per_cm3": 6.57, "volume_Å3_per_atom": 11.52, "magnetic_order": "antiferromagnetic", "kind_of_order_is_decided_in_this_method": true, "net_moment_μB_per_formula_unit": 0.0, "formation_energy_with_spin_orbit_eV_per_atom": -1.931, "band_gap_with_spin_orbit_eV": 1.1, "dimensions_of_bonding": 3, "is_polar": true, "nearest_neighbours_Å": {"Nb–O": 1.85, "Ta–O": 1.86, "Cu–O": 1.91}, "neighbours": {"Cu1 and Cu2": "5 O (4 at 1.92 to 2.01 and 1 at 2.27 to 2.28 Å) [distorted CuO₅ square pyramid; 1 more O at 2.82 to 2.83 Å]", "Cu3": "6 O (2 at 1.91, 2 at 1.94 and 2 at 2.77 Å) [CuO₄ square, angles 84 to 96°]", "Ta": "6 O at 1.86 to 2.27 Å [TaO₆ octahedron, uneven bonds, angles 76 to 104°]", "Nb": "6 O at 1.85 to 2.31 Å [NbO₆ octahedron, uneven bonds, angles 75 to 105°]", "O1 and O8": "1 Ta at 1.98 to 2.08 Å, 2 Cu (1 at 1.99 to 2.01 and 1 at 2.77 Å) and 1 Nb at 1.98 to 2.09 Å", "O2": "1 Ta at 1.86 Å and 2 Cu at 1.94 and 2.00 Å", "O3": "3 Cu (1 at 1.91, 1 at 1.96 and 1 at 2.28 Å) and 1 Ta at 1.98 Å", "O4": "1 Nb at 1.90 Å, 1 Cu at 1.94 Å (Nb–O–Cu 125°) and 1 Ta at 2.27 Å", "O5": "1 Ta at 1.90 Å, 1 Cu at 1.92 Å (Ta–O–Cu 127°) and 1 Nb at 2.31 Å", "O6": "3 Cu (1 at 1.91, 1 at 1.96 and 1 at 2.27 Å) and 1 Nb at 1.98 Å", "O7": "1 Nb at 1.85 Å and 2 Cu at 1.94 and 2.00 Å"}, "shortest_distances_of_other_pairs_Å": {"Cu–Cu": 2.91, "Cu–Ta": 2.96, "Cu–Nb": 2.97, "Ta–Nb": 3.17}, "lowest_mixture_of_other_formulas": [{"formula": "CuO", "space_group": "C2/c", "share_of_atoms": 0.462, "formation_energy_eV_per_atom": -0.771, "structure_is_from": "the Materials Project"}, {"formula": "Ta9NbO25", "space_group": "I-4", "share_of_atoms": 0.299, "formation_energy_eV_per_atom": -3.072, "structure_is_by_analogy": true}, {"formula": "Nb2O5", "space_group": "C2/c", "share_of_atoms": 0.239, "formation_energy_eV_per_atom": -2.889, "structure_is_from": "the Materials Project"}], "energy_above_that_mixture_meV_per_atom": 35}, "notes_on_the_results": {"notes": ["Through its 5 O, Cu1 shares edges with 3 Cu and 1 Ta, and corners with 2 Ta and 3 Nb. Through its 5 O, Cu2 shares edges with 3 Cu and 1 Nb, and corners with 3 Ta and 2 Nb. Through its 6 O, Cu3 shares edges with 4 Cu, and corners with 4 Ta and 4 Nb. Through its 6 O, Ta shares edges with 1 Cu and 2 Nb, and corners with 9 Cu. Through its 6 O, Nb shares edges with 1 Cu and 2 Ta, and corners with 9 Cu.", "Without a U, the gap in r²SCAN of a compound with moments on an open d shell can be several times too narrow."]}, "run_times": {"relaxation_and_ground_state": ["The learned potential PET-MAD, first guess at the structure, which DFT may not use (13 atoms): 12 s on 4 vCPUs (Intel Xeon).", "r²SCAN single point, 2 runs (13 atoms): 27 s (140 k-points, light settings) and 31 s (72 k-points, spin-polarised) on 4 vCPUs (AMD EPYC).", "r²SCAN single point, 43 runs (spin-polarised): from 10 s (13 atoms, 140 k-points, light settings) to 53 s (26 atoms, 168 k-points) on 16 vCPUs (AMD EPYC), summing to 18 min.", "r²SCAN relaxation, 4 runs (spin-polarised): from 21 s (13 atoms, 75 k-points, 6 steps) to 2.0 min (26 atoms, 168 k-points, 6 steps) on 16 vCPUs (AMD EPYC), summing to 3.4 min.", "r²SCAN single point with band energies, 3 runs (26 atoms, spin-polarised): from 19 s (24 k-points, bands at 13 k-points) to 1.8 min (168 k-points, bands at 145 k-points) on 16 vCPUs (AMD EPYC), summing to 3.5 min.", "r²SCAN+SOC single point with band energies (26 atoms, 24 k-points, bands at 13 k-points): 41 s on 16 vCPUs (AMD EPYC).", "Together these used 6.8 vCPU-hours."]}}